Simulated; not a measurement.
{"formula": "PbSe", "space_group": "Fm-3m", "property": "a dopant's or impurity's charge states, levels and formation energy", "of": {"defect": "N on Se's site"}, "series": ["Guests on Se's site in PbSe (Fm-3m)", "N on Se's site in different crystals"], "results": {"r²SCAN+rVV10": {"method": {"name": "r²SCAN+rVV10 supercell at one k-point, searched from several starting structures in PBEsol, corrected for its size, and set against HSE06's band edges, with the energies of the states that are stable or nearly so from a larger supercell of 128 atoms at four k-points", "program": "VASP 6.6.1 for the supercells and the alignment of the band edges, and our DFT code for the host's permittivities, gap in HSE06 and competing phases, with our own scripts for the search, the relaxations and the size correction", "known_error": "As it's run here, 23 levels of single acceptors were 0.20 eV from measured ones on average, or 48% of their mean depth, and mostly too deep. It gave no value for 1 more, which may be the harder ones. For impurities of all sorts it missed our pass mark in Ge, since it lacked over a fifth of the levels and it often mistook the change from one guest to another: 29 levels were 24% of the gap off on average, and mostly too high. The tests of the method as it's run here weren't blind: the calculation, and our rules for which values count, were refined after results on those cases had been seen, though nothing was fitted to them. With earlier builds and no larger supercell, a blind test missed our pass mark on 15 acceptors, whose depths were 0.20 eV from measured ones on average (75% of the mean depth), and mostly too large. Formation energies were checked only for 8 interstitial 3d metals in Si, and were 0.43 eV (16%) from measured ones on average, and mostly too low.", "formation_energies": "They are VASP's, all raised by 0.10 eV, which is our DFT code's difference from it on single points at a charge of −1, each with its own elements. That is because VASP's PAW files here are lighter."}, "values": {"host_band_gap_in_HSE06_eV": 0.72, "stable_charges": [0, -1], "transition_levels": [{"charges": "0/-1", "rests_on": "a hydrogen-like model with r²SCAN's band mass", "above_valence_band_eV": 0.0, "below_conduction_band_eV": 0.72, "kind": "shallow acceptor"}], "formation_energy_with_fermi_level_at_valence_band_top_eV": {"0": 3.5, "-1": 3.5}, "formation_energy_with_fermi_level_in_mid_gap_eV": 3.14, "growth_for_these_energies": {"favours_the_defect": "most", "chemical_potentials_from_elements_at_0_K_eV": {"N": -1.03, "Se": -1.33}, "in_equilibrium_with": ["N₂ gas at 1000 K and 1 bar", "elemental Pb"]}}, "bader_charges": {"method": "Bader's partition of r²SCAN+rVV10's density in our DFT code, on VASP's structures and spins, in units of e. They are usually much smaller than formal charges.", "by_the_cell's_charge": {"−1": {"guest": -1.38, "atom_that_it_replaces": -0.96, "nearest_neighbours": [{"element": "Pb", "count": 3, "mean_charge": 0.94, "in_the_perfect_crystal": 0.96}]}}}, "second_code": {"method": "Our DFT code repeated the stable states in r²SCAN+rVV10 as single points on VASP's structures and spins, with its own PAW files and its own energies of the elements. It then searched each for a lower electronic state, with the spin free and the atoms held. The structures, the band edges, any change in a larger supercell and any hydrogen-like estimate are taken from the first calculation, so those aren't checked.", "formation_energy_from_the_elements_in_mid_gap": {"VASP_eV": 3.34, "dft_eV": 3.44, "difference_as_percent": 3.0}, "search_by_charge": {"−1": "It found no state more than 0.05 eV lower."}}}, "HSE06": {"method": {"name": "HSE06 supercell at one k-point, with the atoms relaxed from where r²SCAN+rVV10 left them after a search in PBEsol, and corrected for its size, with r²SCAN+rVV10's changes of energy in a larger supercell of 128 atoms at four k-points", "program": "Our DFT code, after the semilocal runs in VASP 6.6.1, with our own scripts for the search, the relaxations and the size correction", "known_error": "As it's run here, 22 levels of single acceptors were 0.12 eV from measured ones on average, or 29% of their mean depth. It gave no value for 2 more, which may be the harder ones. For impurities of all sorts it missed our pass mark in Ge, since it lacked over a fifth of the levels and it often mistook the change from one guest to another: 30 levels were 24% of the gap off on average, and mostly too high. The tests of the method as it's run here weren't blind: the calculation, and our rules for which values count, were refined after results on those cases had been seen, though nothing was fitted to them."}, "values": {"host_band_gap_eV": 0.72, "stable_charges": [0, -1], "transition_levels": [{"charges": "0/-1", "rests_on": "a hydrogen-like model with r²SCAN's band mass", "above_valence_band_eV": 0.0, "below_conduction_band_eV": 0.72, "kind": "shallow acceptor"}]}}, "DD-RSH-CAM": {"method": {"name": "DD-RSH-CAM supercell at one k-point, with the atoms relaxed from where r²SCAN+rVV10 left them after a search in PBEsol, and corrected for its size, with r²SCAN+rVV10's changes of energy in a larger supercell of 128 atoms at four k-points", "program": "Our DFT code, after the semilocal runs in VASP 6.6.1, with our own scripts for the search, the relaxations and the size correction", "known_error": "As it's run here, 20 levels of single acceptors were 0.53 eV from measured ones on average, or 122% of their mean depth, and mostly too deep. We count that as a miss. It gave no value for 4 more, which may be the harder ones. For impurities of all sorts it missed our pass mark in Ge, since it lacked over a fifth of the levels and it often mistook the change from one guest to another: 30 levels were 23% of the gap off on average, and mostly too high. The tests of the method as it's run here weren't blind: the calculation, and our rules for which values count, were refined after results on those cases had been seen, though nothing was fitted to them."}, "values": {"host_band_gap_eV": 0.54, "stable_charges": [0, -1], "transition_levels": [{"charges": "0/-1", "rests_on": "a hydrogen-like model with r²SCAN's band mass", "above_valence_band_eV": 0.0, "below_conduction_band_eV": 0.54, "kind": "shallow acceptor"}]}}}, "agreement": "The functionals r²SCAN+rVV10, HSE06 and DD-RSH-CAM agree that this defect can turn negative (an acceptor level), and that it is stable at a charge of 0 and −1. A level counts here however deep it is, and needn't dope the crystal. The one level that can be compared is (0/−1): r²SCAN+rVV10, HSE06 and DD-RSH-CAM make it shallow by the same hydrogen-like model, and differ by under 1% of the gap. These results aren't independent: the hybrids start from r²SCAN+rVV10's structures and spins, or from each other's, and try no other charge, and r²SCAN+rVV10 takes HSE06's band edges.", "formation_energy_from_the_elements_in_mid_gap": {"about": "The guest comes from its element at 0 K, and any atom that it replaces returns to its own, so no compound limits their chemical potentials. The Fermi level is in the middle of HSE06's gap, and each method has its own lowest charge there. The elements have r²SCAN's structures and magnetic orders in each method, but for weak moments and moves worth under 0.05 eV, and any change that r²SCAN found in a larger supercell is added in each. Unless it's noted otherwise, the r²SCAN and rev-vdW-DF2 values are VASP's, shifted by our DFT code's difference from it on single points in r²SCAN. The HSE06 value comes from the same code and supercells as its levels, with no dispersion forces. The rev-vdW-DF2 value comes from single points in VASP on r²SCAN's structures and spins, at each charge within 0.5 eV of the lowest in r²SCAN. HSE06's and rev-vdW-DF2's formation energies haven't been checked against measurements.", "r²SCAN+rVV10": {"program": "VASP, shifted towards our DFT code", "charge": -1, "energy_eV": 3.44}, "HSE06": {"program": "our DFT code", "charge": -1, "energy_eV": 3.7, "by_charge_with_fermi_level_at_valence_band_top_eV": {"−1": 4.06}}, "rev-vdW-DF2": {"program": "VASP, shifted towards our DFT code", "charge": -1, "energy_eV": 3.23}, "agreement": {"on_the_sign": "they agree", "spread_eV": 0.47, "spread_as_percent_of_the_mean_size": 14}}, "explaining_quantities": {"about": "These are for the first supercell, and the charges that came out stable, except those whose energy is only an estimate. Each functional relaxes from the last one's structure, and stops once it's predicted to gain under 8 meV more (16 in r²SCAN, after its first step), so distances may be a few hundredths of an Å off its own minimum, or still the last one's. One k-point can split bonds that should be equal, by as much as 6% for a soft centre in a narrow gap, and so a splitting of that size doesn't show a real distortion. A guest's move off its site may be false too. Orbitals are Kohn–Sham ones at the supercell's one k-point, which misses the band edges, and count from that functional's own valence-band top with no correction for the cell's charge, so they aren't transition levels. The nearest atoms needn't all be bonded.", "host_band_edges_on_r²SCAN+rVV10's_structure_with_the_mean_potentials_aligned": {"r²SCAN+rVV10": {"valence_band_top_eV": 0.0, "conduction_band_bottom_eV": 0.57}, "HSE06": {"valence_band_top_eV": -0.12, "conduction_band_bottom_eV": 0.61}}, "host_static_permittivity_in_r²SCAN_principal_values": [215.4, 215.4, 215.4], "r²SCAN+rVV10": {"moments_and_shares": "within VASP's atomic spheres", "nearest_atoms_of_the_replaced_atom_Å": {"Pb": [3.07, 3.07, 3.07, 3.07, 3.07, 3.07]}, "by_charge": {"-1": {"nearest_atoms_Å": {"Pb": [2.32, 2.32, 2.35, 3.26, 3.26, 3.27]}, "guest_off_its_site_Å": 0.37, "largest_move_of_a_host_atom_Å": 0.6, "the_cell's_moment_μB": 0, "highest_filled_orbital": {"eV": -0.35, "percent_on_the_guest": 3}, "lowest_empty_orbital": {"eV": 0.97, "percent_on_the_guest": 2}}}}, "HSE06": {"moments_and_shares": "Hirshfeld's and Voronoi's, in our DFT code", "nearest_atoms_of_the_replaced_atom_Å": {"Pb": [3.07, 3.07, 3.07, 3.07, 3.07, 3.07]}, "by_charge": {"-1": {"nearest_atoms_Å": {"Pb": [2.29, 2.29, 2.32, 3.37, 3.36, 3.37]}, "guest_off_its_site_Å": 0.46, "largest_move_of_a_host_atom_Å": 0.57, "the_cell's_moment_μB": 0, "highest_filled_orbital": {"eV": -0.42, "percent_on_the_guest": 2}, "lowest_empty_orbital": {"eV": 1.16, "percent_on_the_guest": 1}}}}, "DD-RSH-CAM": {"moments_and_shares": "Hirshfeld's and Voronoi's, in our DFT code", "nearest_atoms_of_the_replaced_atom_Å": {"Pb": [3.07, 3.07, 3.07, 3.07, 3.07, 3.07]}, "by_charge": {"-1": {"nearest_atoms_Å": {"Pb": [2.29, 2.29, 2.32, 3.34, 3.34, 3.35]}, "guest_off_its_site_Å": 0.45, "largest_move_of_a_host_atom_Å": 0.58, "the_cell's_moment_μB": 0, "highest_filled_orbital": {"eV": -0.44, "percent_on_the_guest": 2}, "lowest_empty_orbital": {"eV": 0.98, "percent_on_the_guest": 1}}}}}, "structure": {"host": {"relaxed_in": "r²SCAN+rVV10", "relaxed_by": "our DFT code", "cell": {"a": 6.141}, "sites": [["Pb", "4a", 0, 0, 0], ["Se", "4b", 0.5, 0.5, 0.5]], "starting_structure": "a measured one from the Crystallography Open Database"}, "defect_in_r²SCAN+rVV10": {"supercell_vectors_Å": [[9.211, 0.0, -9.211], [0.0, 9.211, -9.211], [9.211, 9.211, 0.0]], "the_16_nearest_atoms_from_the_guest_by_charge_Å": {"-1": [["Pb", 2.29, -0.25, -0.24], ["Pb", -0.24, -0.25, 2.3], ["Pb", -0.24, 2.33, -0.24], ["Pb", -0.27, -3.24, -0.28], ["Pb", -3.24, -0.29, -0.29], ["Pb", -0.28, -0.29, -3.24], ["Se", -0.16, 2.83, 2.91], ["Se", 2.92, 2.83, -0.17], ["Se", 2.91, -0.24, 2.9], ["Se", -3.23, 2.82, -0.16], ["Se", -0.15, 2.82, -3.24], ["Se", -3.25, -0.24, 2.92], ["Se", 2.93, -0.24, -3.25], ["Se", -0.16, -3.33, 2.91], ["Se", 2.92, -3.33, -0.17], ["Se", -3.23, -0.26, -3.23]]}}}, "notes": {"on all the methods": ["Charges from +3 to −1 were calculated, in a supercell of 54 atoms whose images lie 13.0 Å apart. There, at one mean-value k-point, away from Γ, VASP relaxed 29 defect structures with PBEsol, and then, with r²SCAN+rVV10, the best at each charge that the defect held. A relaxation stops, often at its first step in the second functional, once it is predicted to gain under 4 meV more in the first or 8 meV in the second (16 after its first step), and that gain is counted. One that runs out of steps may have up to 50 meV left. The size correction (after Kumagai and Oba) uses a static permittivity of over 200. Of the structures in PBEsol, 4 began from random distortions, at a charge of −1. Where PBEsol left other forms near the best there, the lowest few were relaxed in r²SCAN+rVV10 too. Last, three in PBEsol began from the best structure of a nearby charge. That stage found no clearly lower state that is counted. Since the first supercell's size can decide between close structures, two more of them, at a charge of −1, were relaxed in r²SCAN+rVV10 in a larger one too. No clearly lower state came of that.", "Only the nearest neighbours are listed, so longer bonds may be left out.", "Every value leaves out spin–orbit coupling, which in r²SCAN+rVV10 narrows the host's gap by 0.54 eV (95%).", "The host was relaxed with its symmetry kept. On a coarser k-mesh that both codes took, VASP's gap with the supercell's PAW files differs from our DFT code's in HSE06 by +0.020 eV (+2.7%), and in DD-RSH-CAM by +0.061 eV (+11.4%). The conduction-band bottom is set by our DFT code's gap, so depths below it from VASP's cells would change by as much against VASP's own.", "DD-RSH-CAM's share of exact exchange comes from the electronic permittivity in r²SCAN, and wasn't made self-consistent. Fitted to the screening in the random-phase approximation on r²SCAN's bands, its inverse range is 1.19 Å⁻¹.", "Spin–orbit coupling closes the host's gap in r²SCAN, or nearly does, and may invert its bands, so that gap's change may understate how far the edges move.", "The search can still miss a lower structure. In 91 settled defects of a random sample, twelve further random starting structures at each charge that they held lowered the least energy at some Fermi level by over 0.1 eV in 11, in r²SCAN's first supercell. The median of those falls was 0.4 eV (17% of the gap), and the largest 1.9 eV. Counting unstable charges too, 27 of 424 states fell by over 0.1 eV. This record's values include no such further random structures.", "To scale any error here, 0.1 eV is 14% of this crystal's gap in HSE06. The tests and other runs of ours that the methods' notes cite mostly used earlier builds of the programs."], "on r²SCAN+rVV10": ["Aligned by the mean electrostatic potential, HSE06's valence-band top lies 0.12 eV below r²SCAN+rVV10's, and its conduction-band bottom 0.03 eV above r²SCAN+rVV10's, whose gap is 0.57 eV with the supercell's settings. Unless it is said below, a deep level stays put while those edges move, so its depth changes by that edge's shift.", "With r²SCAN+rVV10, VASP also relaxed the states that are stable or nearly so in a larger supercell, of 128 atoms whose images lie 17.4 Å apart, and corrected them likewise. That changed their energies by +0.22 eV at −1. In that cell they and the perfect crystal were last relaxed with four k-points in place of one, which by itself changed their energies by up to 0.01 eV. The results include those changes, while the structures are the first cell's. Any other charge takes the change of the nearest one that was repeated. Counting from the valence-band top, the first cell alone gave (0/−1) shallow, under 0.01 eV from the valence-band top by a hydrogen-like model. A still larger cell might move the formation energy by up to as much again, either way.", "The level (0/−1) is shallow: no deeper state of its hole was found by a search that began in PBEsol, and a hydrogen-like model with a calculated band mass of 0.15 free-electron masses binds it by under 0.01 eV.", "At a charge of −1, it has 6 Pb at 2.32 to 3.27 Å, where Se had 6 Pb at 3.07 Å, and lies 0.4 Å off the site.", "With the Fermi level at the valence-band top, the formation energy is 4.80 eV at a charge of +3, 4.57 eV at +2 and 4.38 eV at +1. By these runs those charges are never stable, and in a larger cell the defect may not keep them.", "N₂ is taken as no richer than at 1000 K and 1 bar, and all else is at 0 K.", "The chemical potentials rest on energies at 0 K in r²SCAN+rVV10, by our DFT code, of the elements, the host and any competing phases, each relaxed within its symmetry and searched for lower magnetic states in small cells. Those phases were picked from lists of known and predicted crystals by earlier calculations and learned potentials' estimates, so one may have been missed. Unmeasured cells that seem to be only the host with a little of the guest weren't counted."], "on HSE06": ["Our DFT code then relaxed the perfect cell and six of the defect's structures in HSE06, on the same lattice but without dispersion forces. The perfect cell's atoms hardly moved. The valence-band top is the perfect cell's highest level, moved by HSE06's step from its k-point to the true top, and the gap of 0.7 eV is HSE06's by our DFT code.", "At each structure's end our DFT code searched for a lower electronic state, with the net spin free. The atoms were held in that search, so it can miss a state that is lower only once they have moved. For the states that count it found none more than 0.03 eV lower.", "With r²SCAN+rVV10, VASP also relaxed the states that are stable or nearly so in a larger supercell, of 128 atoms whose images lie 17.4 Å apart, and corrected them likewise. That changed their energies by +0.22 eV at −1. In that cell they and the perfect crystal were last relaxed with four k-points in place of one, which by itself changed their energies by up to 0.01 eV. HSE06 wasn't run in that cell, and its energies at those charges are given the same changes. Any other charge takes the change of the nearest one that was repeated.", "As the Fermi level rises through the gap, the defect's charge goes from 0 to −1. (0/−1) is shallow: no deeper state of its hole was found, and a hydrogen-like model with a calculated band mass of 0.15 free-electron masses binds it by under 0.01 eV. No positive state was found to be stable in the gap (though the crossing (+1/−1) lies only 0.32 eV inside the valence band).", "Counting from the valence-band top, the study from r²SCAN+rVV10's energies, in the same gap, has (0/−1) shallow, under 0.01 eV from the valence-band top by a hydrogen-like model.", "At a charge of −1, it has 3 Pb at 2.29 to 2.32 Å, where Se had 6 Pb at 3.07 Å (of which 3 Pb are now 3.37 Å away), and lies 0.5 Å off the site.", "At a charge of +1 it can rearrange, but the best such structure that was found misses being stable by 0.64 eV where it comes nearest: it has 1 Se at 1.87 Å and 2 Pb at 2.33 to 2.45 Å, where Se had 6 Pb at 3.07 Å (of which 4 Pb are now 4.23 to 6.09 Å away), and lies 3.3 Å off the site.", "The defect's own relaxation in HSE06 gained 0.05 eV at +3, 0.04 eV at +2, 0.04 eV at +1, 0.03 eV at 0 and 0.04 eV at −1.", "These further numbers aren't settled. Another state at a charge of 0 isn't counted, since some of the charge is in a band. If it is counted, then by HSE06's own states, at +3, +2, +1, 0 and −1, (0/−1) lies 0.29 eV inside the valence band. The energy of so spread a hole depends on the cell. At its one k-point, the perfect crystal's highest filled level lies 0.39 eV below the valence-band top, and the hole gains up to 0.08 eV by exchange with itself.", "A shallow level's depth isn't the hybrid's own, since the model takes the mass and permittivity that the study in r²SCAN used."], "on DD-RSH-CAM": ["Our DFT code then relaxed the perfect cell and six of the defect's structures in DD-RSH-CAM, on the same lattice but without dispersion forces. The perfect cell's atoms hardly moved. The valence-band top is the perfect cell's highest level, moved by DD-RSH-CAM's step from its k-point to the true top, and the gap of 0.5 eV is DD-RSH-CAM's by our DFT code. DD-RSH-CAM's share of exact exchange falls from 100% at short range to 6% at long range, which is the inverse of the crystal's electronic permittivity, and is half way between at 0.4 Å.", "At each structure's end our DFT code searched for a lower electronic state, with the net spin free. The atoms were held in that search, so it can miss a state that is lower only once they have moved. For the states that count it found none more than 0.03 eV lower.", "With r²SCAN+rVV10, VASP also relaxed the states that are stable or nearly so in a larger supercell, of 128 atoms whose images lie 17.4 Å apart, and corrected them likewise. That changed their energies by +0.22 eV at −1. In that cell they and the perfect crystal were last relaxed with four k-points in place of one, which by itself changed their energies by up to 0.01 eV. DD-RSH-CAM wasn't run in that cell, and its energies at those charges are given the same changes. Any other charge takes the change of the nearest one that was repeated.", "As the Fermi level rises through the gap, the defect's charge goes from 0 to −1. (0/−1) is shallow: no deeper state of its hole was found, and a hydrogen-like model with a calculated band mass of 0.15 free-electron masses binds it by under 0.01 eV. No positive state was found to be stable in the gap (though the crossing (+1/−1) lies only 0.40 eV inside the valence band).", "Counting from the valence-band top, the study from r²SCAN+rVV10's energies, in HSE06's gap of 0.7 eV, has (0/−1) shallow, under 0.01 eV from the valence-band top by a hydrogen-like model.", "At a charge of −1, it has 3 Pb at 2.29 to 2.32 Å, where Se had 6 Pb at 3.07 Å (of which 3 Pb are now 3.34 Å away), and lies 0.4 Å off the site.", "The defect's own relaxation in DD-RSH-CAM gained 0.04 eV at +3, 0.03 eV at +2, 0.02 eV at +1, 0.02 eV at 0 and 0.03 eV at −1.", "These further numbers aren't settled. Another state at a charge of 0 isn't counted, since some of the charge is in a band. If it is counted, then by DD-RSH-CAM's own states, at +3, +2, +1, 0 and −1, (0/−1) lies 0.31 eV inside the valence band. The energy of so spread a hole depends on the cell. At its one k-point, the perfect crystal's highest filled level lies 0.41 eV below the valence-band top, and the hole gains up to 0.10 eV by exchange with itself.", "A shallow level's depth isn't the hybrid's own, since the model takes the mass and permittivity that the study in r²SCAN used."]}, "run_times": ["HSE06 single point, with a search for lower states, in our DFT code (54 atoms): 1,071 s on 8 vCPUs (Intel Xeon).", "HSE06 relaxation, with a search for lower states, in our DFT code, 7 runs (54 atoms): 498 to 4,463 s each on 8 vCPUs (AMD EPYC, Intel Xeon).", "HSE06 band edges of the host in our DFT code (2 atoms): 19 s on 16 vCPUs (Intel Xeon).", "DD-RSH-CAM single point, with a search for lower states, in our DFT code (54 atoms): 1,239 s on 8 vCPUs (Intel Xeon).", "DD-RSH-CAM relaxation, with a search for lower states, in our DFT code, 7 runs (54 atoms): 344 to 5,091 s each on 8 vCPUs (AMD EPYC, Intel Xeon).", "DD-RSH-CAM band edges of the host in our DFT code (2 atoms): 31 s on 16 vCPUs (Intel Xeon).", "HSE06 single point of a reference in our DFT code, 2 runs (2 to 3 atoms): 8 to 26 s each on 8 vCPUs (AMD EPYC).", "r²SCAN+rVV10 single point, with a search for lower states, in our DFT code, 2 runs (54 atoms): 74 to 93 s each on 8 vCPUs (Intel Xeon).", "r²SCAN+rVV10 single point of a reference in our DFT code, 2 runs (2 to 3 atoms): 3 to 6 s each on 8 vCPUs (AMD EPYC, Intel Xeon)."]}